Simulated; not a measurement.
{"formula": "Mg3RhAl3Ge2", "space_group": "P-62m", "property": "Bader charges", "method": {"name": "r²SCAN, with Bader's analysis of the density", "program": "our DFT code", "known_error": "In our tests on over 100 crystals, our DFT code's and VASP's mean charges of an element differed by 0.01 e in the median, and by about 0.3 e at most, in perchlorates, where our DFT code's match a calculation with all the electrons."}, "notes": ["A Bader charge is not an oxidation state: in a salt it's usually smaller, and in an alloy it also counts how the atoms share the space.", "Our own script averages the atoms' charges, and gives any maximum of the density on a bond between two like atoms of a non-metal or metalloid to those atoms.", "Electrons between the atoms, as in an electride, count as an atom's unless the density has a maximum there."], "structure": {"cell": {"a": 6.748, "c": 3.952}, "sites": [["Mg", "3f", 0.401, 0, 0], ["Rh", "1a", 0, 0, 0], ["Al", "3g", 0.7583, 0, 0.5], ["Ge", "2d", "1/3", "2/3", 0.5]], "relaxed_in": "r²SCAN", "starting_structure": "a calculated one from the Alexandria database"}, "values": {"mean_charges_e": {"Mg": 1.61, "Rh": -3.99, "Al": 1.45, "Ge": -2.59}, "mean_basin_volumes_Å3": {"Mg": 6.2, "Rh": 36.7, "Al": 10.0, "Ge": 35.2}}, "ground_state": {"method": "r²SCAN", "program": "our DFT code", "energy_above_hull_meV_per_atom": 75, "magnetic_order": "none"}, "run_times": {"this_property": ["Our DFT code, r²SCAN single point with Bader charges (9 atoms, 832 k-points): 26 s on 4 vCPUs (AMD EPYC)."]}}